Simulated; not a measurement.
{"formula": "Sr3GaN3", "space_group": "P6_3/m", "property": "Seebeck coefficient against doping and temperature", "of": {"carriers": "holes"}, "method": {"name": "Boltzmann equation at a constant relaxation time, on r²SCAN's bands with spin–orbit coupling", "program": "The DFT code and BoltzTraP2 26.3.1", "known_error": "In our tests on 18 doped crystals with gaps under 1 eV in r²SCAN, it missed 76 measured coefficients by 24 μV/K in the median, and nine in ten by under 100."}, "notes": ["BoltzTraP2 interpolated the bands from 82 k-points that symmetry leaves distinct, and misses further points near the edges by about 2 meV.", "Each mass is that of one parabolic band with as many holes and the same conductivity or Seebeck coefficient. Those are of the holes alone, and count the undoped crystal's own among them.", "While one sign of carrier conducts, the coefficient depends on how the relaxation time changes with energy, and not on its length. The second set of values has scattering in proportion to the density of states, which in doped crystals missed measurements by more, nearly always falling short, and sometimes had the wrong sign.", "Doping only moves the Fermi level in the static crystal's bands, which is crude at 10²¹ per cm³. Phonon drag and polarons are left out, and whether the crystal can be so doped or so heated isn't calculated."], "caution": "Some of these results are doubtful; see the notes after them.", "structure": {"cell": {"a": 7.57, "c": 5.408}, "sites": [["Sr", "6h", 0.358, 0.0719, 0.25], ["Ga", "2c", "1/3", "2/3", 0.25], ["N", "6h", 0.0956, 0.693, 0.25]], "relaxed_in": "r²SCAN", "starting_structure": "a measured one from the Crystallography Open Database"}, "values": {"net_doping_per_cm3": [1e+18, 1e+19, 1e+20, 1e+21], "seebeck_coefficient_microvolt_per_K": {"300 K": [702, 504, 308, 128], "600 K": [776, 583, 385, 192], "900 K": [-175, 578, 434, 241]}, "seebeck_coefficient_with_scattering_by_density_of_states_microvolt_per_K": {"300 K": [646, 448, 254, 97], "600 K": [352, 532, 339, 149], "900 K": [-504, -418, 341, 193]}, "seebeck_coefficient_by_axis_microvolt_per_K": {"a": {"300 K": [654, 456, 259, 83], "600 K": [757, 610, 415, 252], "900 K": [-493, 367, 504, 321]}, "c": {"300 K": [708, 510, 314, 131], "600 K": [778, 580, 382, 187], "900 K": [313, 611, 426, 230]}}, "conductivity_over_relaxation_time_1e18_per_ohm_m_s": {"300 K": [0.015, 0.15, 1.5, 13], "600 K": [0.011, 0.11, 1.1, 10], "900 K": [0.04, 0.093, 0.88, 8.3]}, "conductivity_over_relaxation_time_by_axis_1e18_per_ohm_m_s": {"a": {"300 K": [0.0023, 0.023, 0.22, 1.3], "600 K": [0.0015, 0.015, 0.14, 1.3], "900 K": [0.036, 0.019, 0.15, 1.5]}, "c": {"300 K": [0.041, 0.41, 4.0, 37], "600 K": [0.031, 0.31, 3.1, 29], "900 K": [0.047, 0.24, 2.4, 22]}}, "undoped_seebeck_coefficient_microvolt_per_K": {"600 K": -571, "900 K": -392}, "undoped_seebeck_coefficient_with_scattering_by_density_of_states_microvolt_per_K": {"600 K": -696, "900 K": -445}, "undoped_seebeck_coefficient_by_axis_microvolt_per_K": {"a": {"600 K": -732, "900 K": -487}, "c": {"600 K": -120, "900 K": -110}}, "undoped_conductivity_over_relaxation_time_1e18_per_ohm_m_s": {"600 K": 0.0021, "900 K": 0.066}, "undoped_conductivity_over_relaxation_time_by_axis_1e18_per_ohm_m_s": {"a": {"600 K": 0.0023, "900 K": 0.074}, "c": {"600 K": 0.0016, "900 K": 0.05}}, "undoped_carriers_of_each_sign_per_cm3": {"600 K": 1.7e+16, "900 K": 6.1e+17}, "fermi_level_below_the_valence_band_top_eV": {"300 K": [-0.15, -0.09, -0.03, 0.05], "600 K": [-0.36, -0.24, -0.12, 0.01], "900 K": [-0.57, -0.41, -0.23, -0.04]}, "conductivity_mass_in_electron_masses": {"300 K": [1.9, 1.9, 1.9, 2.1], "600 K": [2.5, 2.5, 2.5, 2.7], "900 K": [3.2, 3.2, 3.2, 3.4]}, "seebeck_mass_in_electron_masses": {"300 K": [5.0, 5.1, 5.1, 4.9], "600 K": [4.6, 4.6, 4.6, 4.5], "900 K": [4.6, 4.6, 4.6, 4.5]}, "highest_power_factor_over_relaxation_time_1e10_W_per_m_K2_s": {"300 K": 23, "600 K": 38, "900 K": 48}, "doping_at_that_power_factor_per_cm3": {"300 K": 6e+20, "600 K": 1e+21, "900 K": 1e+21}, "seebeck_coefficient_at_that_power_factor_microvolt_per_K": {"300 K": 162, "600 K": 192, "900 K": 241}, "gap_of_these_bands_eV": 0.89}, "ground_state": {"method": "r²SCAN", "program": "dft", "energy_above_hull_meV_per_atom": 0, "magnetic_order": "none"}, "notes_on_the_results": {"notes": ["The undoped crystal's own electrons and holes change the coefficient by 10 μV/K or more up to 10¹⁹ per cm³ at 900 K, and the second set's often at heavier doping and lower temperature too. Those values, of which some even have their sign reversed, hang on the gap, and on giving electrons and holes the same relaxation time. r²SCAN usually makes a gap too narrow. HSE06 gives these bands a gap of 1.43 eV.", "The bands have a gap of 0.89 eV, against a gap of 0.89 eV without spin–orbit coupling.", "Within 0.3 eV of their top, the valence bands have maxima at K (2 valleys), at M (3 valleys, 0.05 eV lower), at K (2 valleys, 0.12 eV lower), at a point near k = (0.07, 0.17, 0) (one valley, 0.17 eV lower) and further off at other points. Here k is in the reciprocal axes of the conventional cell. Valleys with a barrier of under 15 meV between them count as one.", "The undoped values hang on the gap, and the coefficient above all on the assumption that electrons and holes have the same relaxation time. At 600 K they hold only for a perfect crystal, since a real one's defects can outnumber so few carriers. At 600 K the coefficient can be tens of μV/K off, since the sums count no state over 18 kT from the Fermi level. At 300 K the gap is too wide for the sums to give them.", "The values without an axis are for grains of all orientations side by side. It can conduct under 5% as well in the plane of a and b as it does at best, so the coefficient there is of little use, and a few carriers of the other sign can set it.", "The highest power factor is sought among the dopings of 10¹⁷ to 10²¹ per cm³ that give the coefficient the carriers' own sign, and leave the Fermi level within 0.5 eV of the gap. At 600 and 900 K it is still rising at one of those limits.", "The remaining notes are on the crystal's structure and ground state.", "At its size, the gap in r²SCAN is typically 20 to 40% too narrow, by our tests, and can be under half the real one."]}, "run_times": {"this_property": ["r²SCAN+SOC single point with band energies, 3 runs (14 atoms, 96 k-points): from 16 s (bands at 20 k-points) to 29 s (bands at 79 k-points) on 16 vCPUs (AMD EPYC), summing to 61 s.", "BoltzTraP2, band interpolation and Boltzmann transport (14 atoms, 12 bands, 82 irreducible k-points): 4 s on 4 vCPUs (Intel Xeon).", "BoltzTraP2, band interpolation and search for valleys (14 atoms, 12 bands, 82 irreducible k-points): 2 s on 4 vCPUs (Intel Xeon).", "Together these used 17 vCPU-minutes."]}}